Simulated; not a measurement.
{"formula": "Sc2HfAs2", "space_group": "P4/mbm", "property": "optical response and colour of a metal", "method": {"name": "r²SCAN", "program": "dft", "known_error": "In our tests on 21 metals, its reflectance near 633 nm missed the measured one by 4 percentage points in the median, but by 19 to 28 in copper, TiN and AuAl₂, and in an earlier test by 38 in VN."}, "notes": ["The spectrum is that of independent particles, without local fields or spin–orbit coupling. The free electrons' damping isn't calculated, but taken as 0.1 eV. The transitions between bands are smeared by 0.1 eV, and their lifetimes, which would smooth peaks and dips, are left out.", "A reflectance is a flat surface's at normal incidence, and the colour is that of its mirror reflection in daylight. They and ε are means over polarisations. The film is free-standing and has that mean ε, and the sunlight is AM1.5G. The sphere is far smaller than the wavelength, and a value for a range is a mean over photon energy. The dip is the lowest clear local minimum from 390 to 750 nm, and its place is only rough.", "These are the figures of the magnetic order that is given, and can change much with that order. The plasma energy and colour can be far off if the moments are false.", "The lowest plasmon is taken as the first energy at which ε₁ rises through zero with an ε₂ under 2, or under 5 if that zero is sharp. The strongest peak of energy loss can lie far higher. Over 8 eV ε₁ often grazes zero, so the plasmon can be many eV wide, and another zero could have counted. Its energy hasn't been tested against measurement."], "caution": "The crystal's structure or ground state is in some doubt; see the notes after the results.", "values": {"unscreened_plasma_energy_of_free_electrons_eV": 2.54, "least_unscreened_plasma_energy_over_polarisations_eV": 2.28, "polarisation_of_plasmon_and_onset": "along c", "lowest_plasmon_eV": 18.03, "interband_onset_eV": null, "reflectance_percent": {"450 nm": 40, "550 nm": 45, "633 nm": 45, "650 nm": 45}, "permittivity_at_633_nm": {"ε1": 6.6, "ε2": 16}, "dip_in_reflectance": {"wavelength_nm": 440, "reflectance_percent": 38}, "interband_ε2": {"0.5 eV": 44, "0.75 eV": 27, "1 eV": 18, "1.25 eV": 17, "1.5 eV": 16, "2 eV": 16, "3 eV": 13, "5 eV": 9.9}, "colour_CIELAB": {"L*": 73, "a*": -2, "b*": 5, "C*": 6}, "sunlight_absorbed_by_an_opaque_piece_percent": 53, "daylight_through_a_10_nm_film_percent": 28, "width_of_hyperbolic_range_eV": 0.0, "absorption_of_a_small_sphere_in_water_um2_per_um3": {"400 to 700 nm": 14, "700 to 1350 nm": 6.1}, "mean_interband_ε2_from_800_to_2500_nm": 22}, "structure": {"cell": {"a": 7.218, "c": 3.713}, "sites": [["Sc", "4g", 0.1541, 0.6541, 0], ["Hf", "2b", 0, 0, 0.5], ["As", "4h", 0.3487, 0.8487, 0.5]], "relaxed_in": "r²SCAN", "starting_structure": "a calculated one from the Alexandria database"}, "ground_state": {"method": "r²SCAN", "program": "dft", "energy_above_hull_meV_per_atom": 105, "magnetic_order": "antiferromagnetic"}, "notes_on_the_results": {"notes": ["The free electrons' plasma energy is 2.54 eV (2.3 across c and 3.0 along c). The plasmon is given for light polarised along c, where the crystal conducts best. That polarisation's ε₁ first rises through zero at 0.96 eV, but with an ε₂ of 18 that is too damped to count as a plasmon. The lowest zero that is sharp, or has little loss, is the plasmon at 18.03 eV.", "Up to 8 eV, the mean ε₂ of the transitions between bands has a local peak of 11 at 5.5 eV. For light polarised along c, the ε₂ of the transitions between bands is already over 1 at 0.3 eV, the lowest energy that is looked at, so no onset is given. A clear window, in which it stays under 1 just above the plasmon, is looked for only where the plasmon lies under 5 eV.", "At 633 nm, depending on the polarisation, it reflects 48% across c and 39% along c, a contrast of 9 points.", "Between 0.5 and 5 eV, a small sphere of it in water absorbs with its most prominent peak at 4.68 eV, where its cross-section for each volume is 47 μm² per μm³ and ε is 0.80 + 8.2i. The sphere's plasmon needs ε₁ near −3.5 and a small ε₂.", "From 0.32 eV to 0.49 eV, ε₁ is negative for one polarisation and positive for another, and that is the widest of several such stretches. But to count as hyperbolic it has to be larger in size than ε₂ in both, and no such range is 0.05 eV wide. Within that stretch it comes nearest at 0.39 eV, where ε is 4.6 + 65i across c and −37 + 54i along c.", "The remaining notes are on the crystal's structure and ground state.", "DFT often gives a metal weak moments that the real one lacks, so this one's may not be real."]}, "run_times": {"this_property": ["r²SCAN single point with independent-particle optics (10 atoms, 448 k-points, 112-point k-mesh for the optics, 167 bands, k·p interpolation between the k-points, spin-polarised): 48 s on 16 vCPUs (AMD EPYC)."]}}